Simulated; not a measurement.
{"formula": "Ba3Sn2O7", "space_group": "Cmmm", "property": "dielectric response", "method": {"name": "r²SCAN perturbation theory for the field, and r²SCAN+rVV10 finite displacements for the vibrations, at 0 K", "program": "dft", "known_error": "In our tests against measurements, in r²SCAN, electronic permittivities of main-group and closed-shell compounds were typically 4% too high (65 crystals), and static ones from 20 to 40 were 16% off (20, mostly measured at room temperature)."}, "notes": ["The indices and the reflectance, at normal incidence, hold well below the gap and above the vibrations, and the polarisability is by Clausius and Mossotti's relation. A single permittivity is a mean over directions, and the single index and the reflectance follow from the mean electronic permittivity. The principal indices are listed lowest first, and the birefringence is their spread.", "Tensors have x along a and y in the plane of a and b, and a Born tensor is that of the atom at its site's listed position, with a row for each direction of the field. An element's sites are numbered in the structure's order.", "The listed frequencies are harmonic, at Γ and transverse, with each degenerate set given once. Stability away from Γ wasn't calculated.", "The values leave out spin–orbit coupling.", "The remaining notes are on the crystal's structure and ground state.", "The gap in r²SCAN+rVV10 is typically 20 to 30% too narrow, by our tests."], "caution": "The crystal's structure or ground state is in some doubt; see the notes after the results.", "structure": {"cell": {"a": 4.158, "b": 21.885, "c": 4.052}, "sites": [["Ba", "2a", 0, 0, 0], ["Ba", "4i", 0, 0.1825, 0], ["Sn", "4j", 0, 0.4049, 0.5], ["O", "2c", 0.5, 0, 0.5], ["O", "4i", 0, 0.4058, 0], ["O", "4j", 0, 0.0937, 0.5], ["O", "4j", 0, 0.3114, 0.5]], "relaxed_in": "r²SCAN+rVV10", "starting_structure": "a calculated one from the Alexandria database"}, "values": {"static_permittivity": 20.5, "electronic_permittivity": 4.14, "ionic_permittivity": 16.3, "refractive_index": 2.03, "principal_refractive_indices": [2.004, 2.045, 2.054], "birefringence": 0.05, "reflectance_below_the_gap": 0.116, "electronic_polarisability_Å3_per_formula_unit": 22.5, "static_permittivity_tensor": [[22.5, 0, 0], [0, 12.7, 0], [0, 0, 26.2]], "electronic_permittivity_tensor": [[4.18, 0, 0], [0, 4.02, 0], [0, 0, 4.22]], "born_charges_e": [{"site": "Ba1", "mean": 2.71, "tensor": [[2.77, 0, 0], [0, 2.56, 0], [0, 0, 2.8]]}, {"site": "Ba2", "mean": 2.75, "tensor": [[2.79, 0, 0], [0, 2.53, 0], [0, 0, 2.94]]}, {"site": "Sn", "mean": 4.15, "tensor": [[4.38, 0, 0], [0, 3.77, 0], [0, 0, 4.31]]}, {"site": "O1", "mean": -2.35, "tensor": [[-1.99, 0, 0], [0, -3.11, 0], [0, 0, -1.94]]}, {"site": "O2", "mean": -2.37, "tensor": [[-2.05, 0, 0], [0, -1.8, 0], [0, 0, -3.28]]}, {"site": "O3", "mean": -2.41, "tensor": [[-3.29, 0, 0], [0, -1.86, 0], [0, 0, -2.08]]}, {"site": "O4", "mean": -2.3, "tensor": [[-2.21, 0, 0], [0, -2.37, 0], [0, 0, -2.33]]}], "infrared_active_frequencies_cm-1": [76, 86, 121, 127, 128, 145, 210, 216, 232, 250, 252, 254, 270, 322, 504, 608, 647, 703], "permittivity_that_each_adds": [2.36, 0.45, 2.64, 1.34, 2.6, 0.15, 0.08, 0.5, 2.2, 0.03, 0.08, 0.56, 1.55, 1.11, 0.2, 0.23, 0.07, 0.2], "other_optical_frequencies_cm-1": [21, 78, 107, 117, 131, 192, 209, 228, 241, 268, 274, 415, 557, 609, 704], "highest_polar_longitudinal_frequency_cm-1": 768}, "ground_state": {"method": "r²SCAN+rVV10", "program": "dft", "energy_above_hull_meV_per_atom": 81, "magnetic_order": "none"}, "notes_on_the_results": {"notes": ["Of the 16.3 that the ions add to the mean permittivity, 2.64 comes from the vibration at 121 cm⁻¹ (kinetic energy 57% Ba, 23% Sn and 20% O), 2.60 from that at 128 cm⁻¹ (50% Ba, 29% Sn and 22% O) and 2.36 from that at 76 cm⁻¹ (87% Ba). The polar vibrations' mean frequency, weighted by what each adds and taken over inverse squares, is 128 cm⁻¹.", "The lowest optical vibration's kinetic energy is 82% Ba and 13% Sn, and the highest one's 94% O.", "The structure's symmetry forbids piezoelectricity.", "The remaining notes are on the crystal's structure and ground state.", "The crystal lies 81 meV per atom above another structure of this formula, one from the Materials Project in space group I4/mmm."]}, "run_times": {"this_property": ["r²SCAN+rVV10 finite-difference Γ-point phonons with their ground state (12 atoms, 80 k-points): 58 s on 16 vCPUs (Intel Xeon).", "r²SCAN DFPT permittivity and Born charges with their ground state (12 atoms, 80 k-points, further k-points of its own for the field's response): 15 s on 16 vCPUs (AMD EPYC).", "Together these used 19 vCPU-minutes."]}}